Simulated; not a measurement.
{"formula": "LiBaMnH6", "space_group": "P-6m2", "property": "relaxed structure and formation energy", "method": {"name": "r²SCAN", "program": "dft", "known_error": "On magnetic metals in our tests, it missed measured formation enthalpies by 0.08 eV per atom and volumes by 2% on average. Its competing phases and elements may have used any of our builds. Put on one zero, their energies agreed within 0.13 meV per atom in nine of ten, but about one magnetic run in fifty ended in another state."}, "notes": ["A learned potential took the relaxation's first steps, and DFT finished it. No distortion of lower symmetry was looked for, except any that an order of spins or orbitals brings, so the crystal may be unstable against one.", "The hull is built from a list of measured and predicted phases of these elements, in the same method. Most of those were relaxed by a learned potential and then loosely by DFT, which in a few left the potential's cell as it was.", "In our tests the cohesive energies of 22 transition metals missed by 0.4 eV per atom on average, and a compound carries its elements' errors in proportion.", "The states at the Fermi level are averaged over about 0.1 eV.", "The formation energy leaves out zero-point energy, which matters with so much hydrogen.", "The formation energy is relative to bcc Li, bcc Ba, antiferromagnetic δ-Mn (lower in r²SCAN than its usual form) and H₂ molecules.", "Our list of phases has no other structure of this formula, so none was compared.", "r²SCAN can give a metal moments that are too large, or that the real one lacks, and can choose the wrong order."], "values": {"formation_energy_eV_per_atom": -0.335, "energy_above_hull_meV_per_atom": 59, "cohesive_energy_eV_per_atom": 2.65, "band_gap_eV": 0.0, "states_at_fermi_level_per_eV_per_atom": 0.16, "unenhanced_sommerfeld_coefficient_mJ_per_K2_per_mol_of_atoms": 0.38, "density_g_per_cm3": 3.39, "volume_Å3_per_atom": 11.18, "magnetic_order": "ferromagnetic", "kind_of_order_is_decided_in_this_method": true, "net_moment_μB_per_formula_unit": 3.0, "dimensions_of_bonding": 3, "is_polar": false, "nearest_neighbours_Å": {"Mn–H": 1.66, "Li–H": 1.88, "Ba–H": 2.8}, "neighbours": {"Li": "6 H at 1.88 Å [LiH₆ trigonal prism]", "Ba": "12 H at 2.80 Å", "Mn": "6 H at 1.66 Å [MnH₆ trigonal prism]", "H": "1 Mn at 1.66 Å, 1 Li at 1.88 Å and 2 Ba at 2.80 Å"}, "shortest_distances_of_other_pairs_Å": {"Li–Mn": 2.79, "Li–Ba": 3.74, "Ba–Mn": 3.74}, "lowest_mixture_of_other_formulas": [{"formula": "BaMn2H6", "space_group": "P6/mmm", "share_of_atoms": 0.5, "formation_energy_eV_per_atom": -0.335, "structure_is_by_analogy": true}, {"formula": "LiBaH3", "space_group": "Pm-3m", "share_of_atoms": 0.278, "formation_energy_eV_per_atom": -0.627, "structure_is_from": "the Materials Project"}, {"formula": "LiH", "space_group": "Fm-3m", "share_of_atoms": 0.111, "formation_energy_eV_per_atom": -0.468, "structure_is_from": "the Materials Project"}, {"formula": "H2", "share_of_atoms": 0.111}], "energy_above_that_mixture_meV_per_atom": 59}, "structure": {"cell": {"a": 4.84, "c": 4.959}, "sites": [["Li", "1a", 0, 0, 0], ["Ba", "1d", "1/3", "2/3", 0.5], ["Mn", "1e", "2/3", "1/3", 0], ["H", "6n", 0.8173, 0.1827, 0.2185]], "relaxed_in": "r²SCAN", "before_relaxation": {"source": "a calculated one from the Alexandria database", "space_group": "P-6m2", "cell": {"a": 4.793, "c": 4.942}, "sites": [["Li", "1a", 0, 0, 0], ["Ba", "1d", "1/3", "2/3", 0.5], ["Mn", "1e", "2/3", "1/3", 0], ["H", "6n", 0.8134, 0.1866, 0.2206]]}}, "notes_on_the_results": {"notes": ["Through its 6 H, Li shares edges with 6 Ba and 3 Mn. Through its 12 H, Ba shares edges with 6 Li, 6 Ba and 6 Mn. Through its 6 H, Mn shares edges with 3 Li and 6 Ba.", "Its electrons could fill whole bands, but these overlap the next by at least 1.38 eV."]}, "run_times": {"relaxation_and_ground_state": ["The learned potential PET-OMat, first guess at the structure, which DFT may not use (9 atoms): 6 s on 4 vCPUs (AMD EPYC).", "r²SCAN single point, 6 runs: from 7 s (9 atoms, 5×5×5 k-mesh, spin-polarised) to 19 s (18 atoms, 256 k-points, spin-polarised, light settings) on 4 vCPUs, summing to 80 s.", "r²SCAN single point, 8 runs (spin-polarised): from 6 s (18 atoms, 256 k-points, light settings) to 37 s (18 atoms, 500 k-points) on 16 vCPUs, summing to 2.3 min.", "r²SCAN relaxation, 4 runs (spin-polarised): from 13 s (9 atoms, 8×8×8 k-mesh, 11 steps) to 37 s (36 atoms, 128 k-points, 6 steps) on 16 vCPUs (Intel Xeon), summing to 78 s.", "r²SCAN single point with band energies (9 atoms, 10×10×10 k-mesh, bands at 186 k-points, spin-polarised): 11 s on 16 vCPUs (Intel Xeon).", "Together these used 66 vCPU-minutes."]}}